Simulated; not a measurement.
{"formula": "WMoC2", "space_group": "Imm2", "property": "Bader charges", "method": {"name": "r²SCAN, with Bader's analysis of the density", "program": "our DFT code", "known_error": "In our tests on over 100 crystals, our DFT code's and VASP's mean charges of an element differed by 0.01 e in the median, and by about 0.3 e at most, in perchlorates, where our DFT code's match a calculation with all the electrons."}, "notes": ["Sites are numbered by element in the order of the structure's list, and are given only where an element's atoms differ by 0.05 e or more.", "A Bader charge is not an oxidation state: in a salt it's usually smaller, and in an alloy it also counts how the atoms share the space.", "Our own script averages the atoms' charges, and gives any maximum of the density on a bond between two like atoms of a non-metal or metalloid to those atoms.", "Electrons between the atoms, as in an electride, count as an atom's unless the density has a maximum there.", "The values leave out spin–orbit coupling."], "structure": {"cell": {"a": 2.868, "b": 2.872, "c": 10.082}, "sites": [["W", "2a", 0, 0, 0], ["Mo", "2b", 0, 0.5, 0.2504], ["C", "2a", 0, 0, 0.5818], ["C", "2b", 0, 0.5, 0.8336]], "relaxed_in": "r²SCAN", "starting_structure": "a calculated one from the Alexandria database"}, "values": {"mean_charges_e": {"W": 1.49, "Mo": 1.31, "C": -1.4}, "charges_of_unlike_sites_e": {"C1": -1.43, "C2": -1.37}, "mean_basin_volumes_Å3": {"W": 11.4, "Mo": 11.2, "C": 9.5}}, "ground_state": {"method": "r²SCAN", "program": "our DFT code", "energy_above_hull_meV_per_atom": 17, "magnetic_order": "none"}, "notes_on_the_results": {"notes": ["The remaining notes are on the crystal's structure and ground state.", "Another structure of this formula, one from the Materials Project in space group Pmm2, lies 16 meV per atom below the crystal."]}, "run_times": {"this_property": ["Our DFT code, r²SCAN single point with Bader charges (4 atoms, 6,480 k-points): 51 s on 4 vCPUs (Intel Xeon)."]}}